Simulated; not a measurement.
{"material": "Mg(0001) on B-ended MgB₂(0001) (aluminium diboride structure)", "family": "metal films on borides", "design": {"metal": "Mg(0001)", "substrate": "MgB2(0001):B"}, "interface": "Mg(0001) on B-ended MgB₂(0001) (aluminium diboride structure)", "metal_structure": "hcp", "model": "A clean film on a clean face, at 0 K. It is strained to a common cell with at least six of its atoms to a layer, and never to a smaller one or a multiple of that, even where the two lattices match, so it usually meets the face at many different sites. The work of adhesion is the work to part them, or twice the metal's surface energy if that is less. The contact angle follows from it by the Young–Dupré equation.", "method": "r²SCAN+rVV10 with PAW at 450 eV, in the DFT code. The learned potential PET-MAD searched for the face's reconstruction and the film's placing, and DFT relaxed the lowest that it found, with the ceramic's lower half held and the film's outer layers rigid. There is no dipole correction. Each material's crystal and surface energy, and an insulator's band edges, were calculated once beforehand, and aren't among this design's timed runs.", "check_against_measurements": {"summary": "The work of adhesion was compared with published wetting, mostly read at second hand (Samsonov 1973, Passerone 2006 and 2007, and others). Nearly all is of liquid drops, whose works were divided by 0.78, the median ratio of the liquids' measured tensions to the calculated surface energies. On 18 pairs, changes were 1.21 J/m² off, against 1.36 for predicting none. All 18 were calculated to wet fully, though 13 were measured at over 90°, perhaps on oxidised faces. Each value is then twice the metal's surface energy, whatever the substrate. With one disputed pair, Cu on TiB₂, the method is no better than predicting no change. The height is unchecked. Those pairs are all on TiB₂, ZrB₂ and HfB₂, so the other borides are unchecked, as are films of Sb, Bi and compounds.", "properties": {"work of adhesion": {"bar": "missed, with an error in a change of 1.21 J/m² where at most 0.45 was allowed, and 55% of signs right where 80% were needed", "least_change_taken_as_resolved": "1.3 J/m²"}}}, "known_limit": "The work to part is the strained film's, while the metal's surface energy is the unstrained one. The contact angle, the cap on the work of adhesion and any interface energy therefore mix the two, and may be biased where the strain changes the film's area by over 5%, as it does in this cell. The size of that bias wasn't calculated.", "warnings": ["This face's ending names its highest atoms, or an ionic crystal's highest cation, which needn't make up its whole outer plane."], "caution": "Some of these results are doubtful; see the notes after them.", "work_of_adhesion_J_per_m2": 1.33, "work_to_part_J_per_m2": 4.03, "work_to_part_before_sides_relax_J_per_m2": 4.28, "work_to_part_by_PET_MAD_J_per_m2": 4.02, "given_back_as_sides_relax_J_per_m2": {"film": 0.23, "ceramic": 0.02}, "contact_angle_degrees": 0, "metal_surface_energy_J_per_m2": 0.66, "ceramic_surface_energy_mean_of_both_faces_J_per_m2": 2.31, "first_layer_above_highest_ceramic_atom_angstrom": 1.63, "first_layer_to_nearest_ceramic_atom": {"Mg–Mg": {"least_angstrom": 3.39, "mean_angstrom": 3.41, "film_atoms": 7, "film_atoms_near_the_least": 7, "near_means_within_angstrom": 0.35}, "Mg–B": {"least_angstrom": 2.37, "mean_angstrom": 2.4, "film_atoms": 7, "film_atoms_near_the_least": 7, "near_means_within_angstrom": 0.35}}, "in_the_top_angstrom_of_a_cell_of_the_bare_face": "2 B", "area_angstrom2": 57.0, "film_principal_strains": [-0.0365, -0.0366], "angle_as_laid_between_film_shortest_in_plane_bond_and_face_shortest_repeat_degrees": 21.8, "k_mesh": [4, 4, 1], "crystals": ["MgB₂ is indexed in P6/mmm, with a = 3.067 Å, c = 3.504 Å, as DFT relaxed it. It started from the Crystallography Open Database's entry 1000026, which PET-MAD relaxed first."], "structure_relaxed_by_PET_MAD": {"cell_angstrom": [[1.534, -7.97, 0.0], [7.669, -2.657, 0.0], [0.0, 0.0, 29.212]], "elements": ["Mg", "Mg", "Mg", "Mg", "Mg", "Mg", "Mg", "B", "B", "B", "B", "B", "B", "B", "B", "B", "B", "B", "B", "B", "B", "Mg", "Mg", "Mg", "Mg", "Mg", "Mg", "Mg", "B", "B", "B", "B", "B", "B", "B", "B", "B", "B", "B", "B", "B", "B", "Mg", "Mg", "Mg", "Mg", "Mg", "Mg", "Mg", "B", "B", "B", "B", "B", "B", "B", "B", "B", "B", "B", "B", "B", "B", "Mg", "Mg", "Mg", "Mg", "Mg", "Mg", "Mg", "Mg", "Mg", "Mg", "Mg", "Mg", "Mg", "Mg", "Mg", "Mg", "Mg", "Mg", "Mg", "Mg", "Mg", "Mg", "Mg", "Mg", "Mg", "Mg", "Mg", "Mg"], "positions_angstrom": [[7.669, -7.968, 5.5], [4.602, -7.968, 5.5], [6.136, -5.312, 5.5], [3.068, -5.312, 5.5], [4.602, -2.655, 5.5], [1.534, -2.655, 5.5], [1.534, -7.968, 5.5], [4.599, -6.196, 7.184], [1.532, -6.196, 7.184], [3.066, -3.54, 7.184], [7.667, -6.196, 7.184], [1.532, -0.883, 7.184], [6.133, -3.54, 7.184], [6.133, -8.853, 7.184], [6.138, -7.085, 7.185], [3.07, -7.085, 7.185], [4.604, -4.428, 7.185], [1.536, -4.428, 7.185], [3.07, -1.772, 7.185], [7.671, -4.428, 7.185], [7.671, -9.741, 7.185], [7.669, -7.97, 8.928], [4.601, -7.97, 8.928], [6.135, -5.313, 8.928], [3.068, -5.313, 8.928], [4.601, -2.656, 8.928], [1.534, -2.656, 8.928], [0.0, 0.0, 8.928], [4.602, -6.198, 10.644], [1.534, -6.197, 10.643], [3.068, -3.541, 10.644], [7.669, -6.198, 10.644], [1.534, -0.884, 10.644], [6.135, -3.541, 10.644], [6.136, -8.854, 10.644], [6.136, -7.084, 10.644], [3.069, -7.084, 10.644], [4.603, -4.427, 10.643], [1.535, -4.427, 10.643], [3.069, -1.771, 10.643], [7.67, -4.427, 10.644], [7.67, -9.74, 10.643], [7.671, -7.965, 12.366], [4.604, -7.97, 12.364], [6.135, -5.308, 12.364], [3.07, -5.31, 12.362], [4.602, -2.652, 12.364], [1.532, -2.654, 12.363], [1.534, -7.964, 12.362], [4.609, -6.199, 14.107], [1.54, -6.188, 14.114], [3.065, -3.54, 14.109], [7.665, -6.194, 14.114], [1.532, -0.884, 14.103], [6.137, -3.532, 14.111], [6.14, -8.854, 14.118], [6.137, -7.082, 14.115], [3.076, -7.08, 14.103], [4.605, -4.423, 14.112], [1.539, -4.425, 14.116], [3.066, -1.776, 14.11], [7.664, -4.42, 14.106], [7.672, -9.734, 14.12], [12.312, -15.937, 15.765], [9.217, -10.586, 15.748], [10.693, -13.291, 15.75], [9.215, -15.927, 15.775], [6.128, -10.629, 15.769], [15.329, -15.924, 15.763], [12.287, -10.667, 15.749], [11.629, -12.981, 18.519], [11.067, -16.059, 18.476], [9.155, -11.179, 18.597], [8.737, -14.168, 18.454], [6.735, -9.211, 18.456], [13.966, -14.916, 18.441], [11.953, -9.91, 18.556], [12.215, -14.657, 21.15], [10.243, -9.724, 21.15], [9.804, -12.76, 21.15], [9.366, -15.796, 21.15], [7.394, -10.862, 21.15], [14.625, -16.555, 21.15], [12.653, -11.621, 21.15], [11.557, -13.013, 23.712], [11.119, -16.049, 23.712], [9.147, -11.115, 23.712], [8.709, -14.151, 23.712], [6.737, -9.218, 23.712], [13.968, -14.91, 23.712], [11.996, -9.977, 23.712]]}, "structure_relaxed_by_DFT": {"cell_angstrom": [[1.534, -7.97, 0.0], [7.669, -2.657, 0.0], [0.0, 0.0, 29.212]], "elements": ["Mg", "Mg", "Mg", "Mg", "Mg", "Mg", "Mg", "B", "B", "B", "B", "B", "B", "B", "B", "B", "B", "B", "B", "B", "B", "Mg", "Mg", "Mg", "Mg", "Mg", "Mg", "Mg", "B", "B", "B", "B", "B", "B", "B", "B", "B", "B", "B", "B", "B", "B", "Mg", "Mg", "Mg", "Mg", "Mg", "Mg", "Mg", "B", "B", "B", "B", "B", "B", "B", "B", "B", "B", "B", "B", "B", "B", "Mg", "Mg", "Mg", "Mg", "Mg", "Mg", "Mg", "Mg", "Mg", "Mg", "Mg", "Mg", "Mg", "Mg", "Mg", "Mg", "Mg", "Mg", "Mg", "Mg", "Mg", "Mg", "Mg", "Mg", "Mg", "Mg", "Mg", "Mg"], "positions_angstrom": [[7.669, -7.968, 5.5], [4.602, -7.968, 5.5], [6.136, -5.312, 5.5], [3.068, -5.312, 5.5], [4.602, -2.655, 5.5], [1.534, -2.655, 5.5], [1.534, -7.968, 5.5], [4.599, -6.196, 7.184], [1.532, -6.196, 7.184], [3.066, -3.54, 7.184], [7.667, -6.196, 7.184], [1.532, -0.883, 7.184], [6.133, -3.54, 7.184], [6.133, -8.853, 7.184], [6.138, -7.085, 7.185], [3.07, -7.085, 7.185], [4.604, -4.428, 7.185], [1.536, -4.428, 7.185], [3.07, -1.772, 7.185], [7.671, -4.428, 7.185], [7.671, -9.741, 7.185], [7.669, -7.97, 8.928], [4.601, -7.97, 8.928], [6.135, -5.313, 8.928], [3.068, -5.313, 8.928], [4.601, -2.656, 8.928], [1.534, -2.656, 8.928], [0.0, 0.0, 8.928], [4.598, -6.198, 10.671], [1.531, -6.198, 10.672], [3.064, -3.541, 10.672], [7.665, -6.197, 10.675], [1.531, -0.885, 10.667], [6.132, -3.541, 10.671], [6.132, -8.854, 10.673], [6.139, -7.083, 10.673], [3.072, -7.083, 10.668], [4.606, -4.426, 10.674], [1.538, -4.427, 10.673], [3.071, -1.77, 10.67], [7.673, -4.426, 10.67], [7.672, -9.74, 10.673], [7.67, -7.97, 12.404], [4.6, -7.968, 12.401], [6.137, -5.312, 12.404], [3.068, -5.314, 12.404], [4.601, -2.656, 12.404], [1.536, -2.653, 12.402], [1.536, -7.971, 12.4], [4.602, -6.203, 14.177], [1.534, -6.2, 14.175], [3.061, -3.544, 14.176], [7.666, -6.199, 14.177], [1.53, -0.885, 14.175], [6.134, -3.538, 14.173], [6.131, -8.855, 14.175], [6.136, -7.086, 14.172], [3.072, -7.085, 14.176], [4.603, -4.427, 14.18], [1.54, -4.424, 14.174], [3.07, -1.773, 14.175], [7.67, -4.424, 14.174], [7.674, -9.743, 14.17], [12.301, -15.942, 15.819], [9.207, -10.594, 15.792], [10.698, -13.291, 15.81], [9.213, -15.932, 15.83], [6.125, -10.628, 15.826], [15.328, -15.929, 15.822], [12.283, -10.665, 15.802], [11.624, -12.979, 18.577], [11.072, -16.068, 18.543], [9.15, -11.174, 18.628], [8.75, -14.164, 18.52], [6.732, -9.21, 18.522], [13.962, -14.918, 18.499], [11.961, -9.915, 18.595], [12.214, -14.655, 21.158], [10.242, -9.722, 21.158], [9.804, -12.758, 21.158], [9.366, -15.794, 21.158], [7.394, -10.86, 21.158], [14.624, -16.553, 21.158], [12.653, -11.619, 21.158], [11.557, -13.011, 23.721], [11.119, -16.047, 23.721], [9.147, -11.113, 23.721], [8.709, -14.149, 23.721], [6.737, -9.216, 23.721], [13.967, -14.908, 23.721], [11.995, -9.975, 23.721]]}, "work_of_adhesion_is_capped": "The calculated work to part is larger than the metal's own work of cohesion, so the work of adhesion is the latter. The work to part is the interface's, and a margin of under about 0.1 J/m² doesn't settle which would break first.", "notes_on_the_results": {"warnings": ["The first layer's atoms have moved sideways against one another by 1.1 Å in rms, so that layer has turned or rearranged under the rest of the film, and the results are for that structure. In PET-MAD this placing takes 4.02 J/m² to part, against a median of 4.02 for all 16.", "Relaxed from where they part, the two sides would give 4.24 J/m². The work to part is less, since a side lies lower when it's relaxed as it was first made."]}, "run_times": ["search of a film's placings with PET-MAD (91 atoms): 63 s on 16 vCPUs (AMD EPYC).", "r²SCAN+rVV10 relaxation of a slab, 5 runs (28 to 91 atoms): 35 to 118 s each on 16 vCPUs (AMD EPYC, Intel Xeon)."]}